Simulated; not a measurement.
{"formula": "Zn(VO)2(PO4)2", "space_group": "Fdd2", "property": "effective masses", "method": {"name": "r²SCAN+U without spin–orbit coupling or phonons, as the bare bands' conductivity masses, averaged over each edge's carriers at 300 K", "program": "The DFT code and BoltzTraP2 26.3.1"}, "notes": ["A carrier's mass is the harmonic mean over directions.", "The distance to the next band is the least at one k-point, among the states within 0.1 eV of the edge.", "A density-of-states mass is that of one band with both spins which would hold as many carriers.", "The moments are held in their order, which a real crystal may have lost at 300 K. Another order, even of nearly the same energy, can halve or double a heavy mass.", "Values are capped at 50 mₑ. A heavier mass is only rough, and the interpolation's noise can make it far too light.", "These masses can depend strongly on the U, and with the same U two codes differed by a quarter in one of our tests. Real carriers in such a crystal may hop as small polarons, which are left out.", "Coordinates of k are in the reciprocal axes of the conventional cell.", "The remaining notes are on the crystal's structure and ground state.", "r²SCAN+U can choose the wrong magnetic order, or give one to a crystal that really has none.", "A U can give moments to a compound with one d electron that really has none, as it does the metal SrVO₃, and VO₂, whose ions really pair."], "caution": "Some of these results are doubtful; see the notes after them.", "structure": {"cell": {"a": 11.126, "b": 15.916, "c": 7.129}, "sites": [["Zn", "8a", 0, 0, 0], ["V", "16b", 0.1091, 0.115, 0.6254], ["P", "16b", 0.0056, 0.2927, 0.5087], ["O", "16b", 0.0091, 0.4185, 1.0098], ["O", "16b", 0.0082, 0.1401, 0.8566], ["O", "16b", 0.0194, 0.339, 0.6935], ["O", "16b", 0.1136, 0.2339, 0.4686], ["O", "16b", 0.1103, 0.2625, 0.0299]], "relaxed_in": "r²SCAN+U (U = 1 eV on V)", "starting_structure": "a calculated one from the Alexandria database"}, "values": {"electron_mass_mₑ": 2.6, "electron_masses_by_direction_mₑ": {"along a": 1.3, "along c": 3.0, "along b": "over 50"}, "electron_density_of_states_mass_mₑ": 5.5, "effective_density_of_conduction_states_at_300_K_per_cm3": 3.2e+20, "conduction_bottom_at": "near k = (0, 0.67, 0)", "distance_to_the_next_conduction_band_of_its_spin_eV": 0.0, "distance_to_the_conduction_bottom_of_the_other_spin_eV": 0.84, "hole_mass_mₑ": 8.0, "hole_masses_by_direction_mₑ": {"along c": 3.6, "along a": 14, "along b": 34}, "hole_density_of_states_mass_mₑ": 11, "effective_density_of_valence_states_at_300_K_per_cm3": 8.9e+20, "valence_top_at": "near k = (0, 0, 0.69)", "distance_to_the_next_valence_band_of_its_spin_eV": 0.0, "distance_to_the_valence_top_of_the_other_spin_eV": 1.33}, "ground_state": {"method": "r²SCAN+U", "program": "dft", "energy_above_hull_meV_per_atom": 54, "magnetic_order": "ferromagnetic", "kind_of_order_is_decided_in_this_method": false}, "notes_on_the_results": {"notes": ["Electrons, whose edge lies at a point near k = (0, 0.67, 0): 1.27 mₑ along a, 2.98 along c and 52 along b, with a harmonic mean of 2.63. Their density-of-states mass, that of one band with both spins which would hold as many carriers as all their valleys do, is 5.46 mₑ. At the edge's own wavevector, the next band of its spin lies 0.02 eV higher. Among the states within 0.1 eV of the edge, that vertical distance falls to zero. The other spin's edge lies about 0.84 eV higher.", "The valence band comes within 0.02 eV of its top at a point near k = (0, 0.67, 0) too.", "The gap of these bands, 1.59 eV, is well under HSE06's, 3.13, but HSE06 can overstate the gaps of such compounds, so either may be the nearer.", "The remaining notes are on the crystal's structure and ground state.", "The magnetic order is undecided, since the lowest states are too close to rank with confidence."], "on_the_method": {"known_error": "We have no test on magnets or on bands as narrow as its holes', whose masses depend strongly on the functional and the U, and whose real carriers often hop as small polarons."}}, "run_times": {"this_property": ["r²SCAN+U single point with band energies, 7 runs (30 atoms, 135 k-points, spin-polarised): from 31 s (bands at 2 k-points) to 3.0 min (bands at 320 k-points) on 16 vCPUs (AMD EPYC), summing to 13 min.", "BoltzTraP2, band interpolation and Boltzmann transport (30 atoms, 9 bands, 626 irreducible k-points): 19 s on 4 vCPUs (AMD EPYC).", "Together these used 3.4 vCPU-hours."]}}